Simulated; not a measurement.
{"formula": "FeCr2O4", "space_group": "I4_1/amd", "property": "magnetocrystalline anisotropy and orbital moments", "method": {"name": "r²SCAN with spin–orbit coupling, by second variation with a local stand-in for r²SCAN's exchange–correlation kernel in the spins' response", "program": "dft", "known_error": "On insulators with first-row d³ or high-spin d⁵ ions in our tests, it missed the measured anisotropy by up to 0.35 meV per magnetic atom."}, "notes": ["The finest k-mesh has 1,960 points, with 90 empty bands and a smearing of 0.1 eV.", "The remaining notes are on the crystal's structure and ground state.", "In our tests on oxides, the gap in r²SCAN with a U missed measured ones by 0.5 eV on average, and was about as often too wide as too narrow.", "r²SCAN+U can choose the wrong magnetic order, or give one to a crystal that really has none.", "With a U, an order of the d orbitals can distort a crystal far more than it really does."], "caution": "Some of these results are doubtful; see the notes after them.", "values": {"anisotropy_constant_MJ_per_m3": null}, "structure": {"origin_choice": 2, "cell": {"a": 5.895, "c": 8.522}, "sites": [["Fe", "4a", 0, 0.75, 0.125], ["Cr", "8d", 0, 0, 0.5], ["O", "16h", 0, 0.0228, 0.2658]], "relaxed_in": "r²SCAN+U (U = 2.5 eV on Fe and 1 eV on Cr)", "starting_structure": "a measured one from the Crystallography Open Database"}, "ground_state": {"method": "r²SCAN+U", "program": "dft", "energy_above_hull_meV_per_atom": 0, "magnetic_order": "ferrimagnetic"}, "notes_on_the_results": {"notes": ["None of the figures below is given as a value, since r²SCAN loses the gap that the crystal has in its ground state.", "Spin–orbit coupling is added to the collinear state by second variation. In r²SCAN the spin moments within atomic spheres are Fe −3.29, Cr 2.45, O −0.04 μB. This calculation leaves out the U, so its moments and gap differ from the ground state's. The net spin moment gives μ₀M = 0.31 T. The magnetic atoms are taken to be those of Fe and Cr.", "The easy axis comes out as c. Spins at right angles to it, along a, cost 0.0061 meV per magnetic atom more, so K = 0.0399 MJ/m³, to within about 0.0102 from the k-points and their smearing.", "Orbital moments within atomic spheres, in second variation, with the spins along c and then along a, and positive where parallel to the atom's spin: Fe 0.059 and 0.056; Cr −0.025 and −0.025 μB.", "In the calculated order, spins are parallel out to 2.98 Å, and opposed in all of the Cr–Fe pairs at 3.46 Å and in all at 3.52 Å. The real crystal's pattern can be another.", "The remaining notes are on the crystal's structure and ground state.", "The crystal's relaxation began in space group Fd-3m with 14 atoms in the primitive cell, and didn't keep that symmetry.", "Learned potentials relaxed some other structures of this formula and put them higher, and DFT didn't calculate them, so one may still be lower.", "The lowest calculated mixture of competing phases rests on the fitted energy of Fe, with which that metal's compounds are usually off by 0.1 eV for each of its atoms, and seldom by over 0.3. Alloys and other metal-rich compounds of Fe are left out in r²SCAN+U, and one of them might lower the mixture."]}, "run_times": {"this_property": ["r²SCAN single point with force-theorem magnetic anisotropy, 2 runs (14 atoms, spin-polarised): 25 s (75 k-points) and 35 s (5×5×5 k-mesh) on 4 vCPUs (AMD EPYC).", "r²SCAN single point with force-theorem magnetic anisotropy, 2 runs (14 atoms, 245 k-points, spin-polarised): 24 s and 63 s (1,960-point k-mesh for the non-self-consistent bands) on 16 vCPUs (AMD EPYC).", "pymatgen, Ewald sums of magnetic dipoles: 2 s on 4 vCPUs (AMD EPYC).", "Together these used 27 vCPU-minutes."]}}